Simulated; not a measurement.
{"formula": "NiPt", "space_group": "P2", "property": "relaxed structure and formation energy", "method": {"name": "r²SCAN", "program": "dft", "known_error": "On magnetic metals in our tests, it missed measured formation enthalpies by 0.08 eV per atom and volumes by 2% on average. Its competing phases and elements may have used any of our builds. Put on one zero, their energies agreed within 0.13 meV per atom in nine of ten, but about one magnetic run in fifty ended in another state."}, "notes": ["A learned potential took the relaxation's first steps, and DFT finished it. No distortion of lower symmetry was looked for, except any that an order of spins or orbitals brings, so the crystal may be unstable against one.", "The values with spin–orbit coupling rest on a further run, with no atom moved and the spins started along c. All the others leave it out.", "The hull is built from a list of measured and predicted phases of these elements, in the same method. Most of those were relaxed by a learned potential and then loosely by DFT, which in a few left the potential's cell as it was.", "In our tests the cohesive energies of 22 transition metals missed by 0.4 eV per atom on average, and a compound carries its elements' errors in proportion.", "The states at the Fermi level are averaged over about 0.1 eV.", "A label such as Ni1 counts that element's sites, in the structure's order.", "The formation energy is relative to ferromagnetic fcc Ni and fcc Pt.", "r²SCAN can give a metal moments that are too large, or that the real one lacks, and can choose the wrong order."], "values": {"formation_energy_eV_per_atom": -0.064, "energy_above_hull_meV_per_atom": 68, "cohesive_energy_eV_per_atom": 5.23, "band_gap_eV": 0.0, "states_at_fermi_level_per_eV_per_atom": 0.85, "unenhanced_sommerfeld_coefficient_mJ_per_K2_per_mol_of_atoms": 2.01, "density_g_per_cm3": 15.86, "volume_Å3_per_atom": 13.28, "magnetic_order": "ferromagnetic", "kind_of_order_is_decided_in_this_method": true, "net_moment_μB_per_formula_unit": 1.21, "formation_energy_with_spin_orbit_eV_per_atom": -0.059, "band_gap_with_spin_orbit_eV": 0.0, "states_at_fermi_level_with_spin_orbit_per_eV_per_atom": 0.88, "dimensions_of_bonding": 3, "is_polar": true, "nearest_neighbours_Å": {"Ni–Ni": 2.49, "Ni–Pt": 2.58, "Pt–Pt": 2.6}, "neighbours": {"Ni1 and Ni3": "7 Ni at 2.49 to 2.68 Å and 5 Pt at 2.63 to 2.69 Å [cuboctahedron]", "Ni2": "5 Ni (1 at 2.49, 2 at 2.61 and 2 at 2.64 Å) and 7 Pt at 2.65 to 2.83 Å [cuboctahedron]", "Ni4": "5 Ni (1 at 2.59, 2 at 2.66 and 2 at 2.68 Å) and 7 Pt (2 at 2.63, 4 at 2.65 and 1 at 2.71 Å) [cuboctahedron]", "Ni5": "6 Pt (1 at 2.58, 3 at 2.63 and 2 at 2.67 Å) and 6 Ni (4 at 2.61 and 2 at 2.65 Å) [cuboctahedron]", "Ni6": "10 Pt at 2.62 to 2.77 Å and 2 Ni at 2.66 Å [cuboctahedron]", "Pt1 and Pt2": "6 Ni at 2.65 to 2.83 Å and 6 Pt at 2.65 to 2.71 Å [cuboctahedron]", "Pt3": "5 Ni (1 at 2.63, 2 at 2.68 and 2 at 2.70 Å) and 7 Pt at 2.65 to 2.78 Å [cuboctahedron]", "Pt4 and Pt5": "7 Ni at 2.58 to 2.77 Å and 5 Pt at 2.60 to 2.78 Å [cuboctahedron]", "Pt6": "3 Pt (1 at 2.60 and 2 at 2.63 Å) and 9 Ni at 2.62 to 2.67 Å [cuboctahedron]"}, "lowest_mixture_of_other_formulas": [{"formula": "Ni4Pt3", "space_group": "Immm", "share_of_atoms": 0.636, "formation_energy_eV_per_atom": -0.113, "structure_is_from": "Alexandria"}, {"formula": "Ni3Pt5", "space_group": "P4/mmm", "share_of_atoms": 0.364, "formation_energy_eV_per_atom": -0.125, "structure_is_from": "Alexandria"}], "energy_above_that_mixture_meV_per_atom": 54}, "measured": ["Measured on Pt0.5Ni0.5 (alloy, disordered fcc, Fm-3m): Sommerfeld coefficient 12.81 mJ/(K²·mol of atoms) (polycrystal, disordered, low-temperature specific heat).", "Measured on Pt0.5Ni0.5 (alloy, disordered fcc, Fm-3m): band gap 0 eV (a metal, no gap).", "Measured on NiPt (P4/mmm): formation enthalpy -0.096 eV/atom (298 K, calorimetry).", "Measured on NiPt (P4/mmm): formation enthalpy -19 kJ/mol (298 K, calorimetry).", "Measured on Ni0.5Pt0.5 (alloy, Fm-3m): saturation moment per atom 0.22 μB (average moment per atom).", "Measured on NiPt (disordered, Fm-3m): saturation moment per atom 0.25 μB (disordered, vibrating sample magnetometer)."], "structure": {"cell": {"a": 4.589, "b": 7.997, "c": 4.618, "beta": 109.84}, "sites": [["Ni", "1a", 0, 0, 0], ["Ni", "1a", 0, 0.312, 0], ["Ni", "1b", 0, 0.153, 0.5], ["Ni", "1b", 0, 0.8289, 0.5], ["Ni", "1c", 0.5, 0.1555, 0], ["Ni", "1d", 0.5, 0.6605, 0.5], ["Pt", "1a", 0, 0.6657, 0], ["Pt", "1b", 0, 0.4897, 0.5], ["Pt", "1c", 0.5, 0.4845, 0], ["Pt", "1c", 0.5, 0.8325, 0], ["Pt", "1d", 0.5, 0.3136, 0.5], ["Pt", "1d", 0.5, 0.9887, 0.5]], "relaxed_in": "r²SCAN", "before_relaxation": {"source": "a calculated one from the Alexandria database", "space_group": "P2", "cell": {"a": 4.634, "b": 8.015, "c": 4.659, "beta": 109.74}, "sites": [["Ni", "1a", 0, 0, 0], ["Ni", "1a", 0, 0.3133, 0], ["Ni", "1b", 0, 0.1524, 0.5], ["Ni", "1b", 0, 0.8291, 0.5], ["Ni", "1c", 0.5, 0.1557, 0], ["Ni", "1d", 0.5, 0.6593, 0.5], ["Pt", "1a", 0, 0.6665, 0], ["Pt", "1b", 0, 0.489, 0.5], ["Pt", "1c", 0.5, 0.4848, 0], ["Pt", "1c", 0.5, 0.8322, 0], ["Pt", "1d", 0.5, 0.3145, 0.5], ["Pt", "1d", 0.5, 0.9886, 0.5]]}}, "notes_on_the_results": {"notes": ["The crystal lies 68 meV per atom above another structure of this formula, one from the Materials Project in space group P4/mmm. That structure has a formation energy of −0.132 eV per atom and 13.1 Å³ per atom, and is listed with 2 atoms in its primitive cell. On its own mesh of k-points, that structure's gap is zero in r²SCAN. The Materials Project or the COD lists a sample in that space group."]}, "run_times": {"relaxation_and_ground_state": ["The learned potential PET-OMat, first guess at the structure, which DFT may not use (12 atoms): 9 s on 4 vCPUs (AMD EPYC).", "r²SCAN single point, 2 runs (12 atoms): 17 s (224 k-points, light settings) and 30 s (60 k-points, spin-polarised) on 4 vCPUs (AMD EPYC).", "r²SCAN single point, 17 runs: from 15 s (12 atoms, 224 k-points, spin-polarised, light settings) to 2.3 min (24 atoms, 308 k-points, spin-polarised) on 16 vCPUs, summing to 12 min.", "r²SCAN relaxation, 5 runs: from 20 s (12 atoms, 256 k-points, 5 steps) to 7.4 min (12 atoms, 600 k-points, spin-polarised, 4 steps) on 16 vCPUs, summing to 12 min.", "r²SCAN single point (12 atoms, 224 k-points, spin-polarised, light settings): 6.3 min on 16 vCPUs (Intel Xeon).", "r²SCAN single point with band energies, 2 runs (12 atoms, 616 k-points, bands at 212 k-points, spin-polarised): 1.8 to 2.0 min each on 16 vCPUs.", "r²SCAN single point with density of states (12 atoms, 126 k-points, 1,008-point k-mesh for the density of states, spin-polarised): 41 s on 16 vCPUs (AMD EPYC).", "r²SCAN+SOC single point with density of states (12 atoms, 126 k-points, 1,008-point k-mesh for the density of states): 3.1 min on 16 vCPUs (AMD EPYC).", "Together these used 10 vCPU-hours."]}}